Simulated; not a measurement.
{"formula": "Cs2CdP2O7", "space_group": "Pnma", "property": "dielectric response", "method": {"name": "r²SCAN perturbation theory, at 0 K", "program": "dft", "known_error": "In our tests against measurements, in r²SCAN, electronic permittivities of main-group and closed-shell compounds were typically 4% too high (65 crystals), and static ones under 20 were 4% off (85, mostly measured at room temperature)."}, "notes": ["The indices and the reflectance, at normal incidence, hold well below the gap and above the vibrations, and the polarisability is by Clausius and Mossotti's relation. A single permittivity is a mean over directions, and the single index and the reflectance follow from the mean electronic permittivity. The principal indices are listed lowest first, and the birefringence is their spread.", "Tensors have x along a and y in the plane of a and b, and a Born tensor is that of the atom at its site's listed position, with a row for each direction of the field. An element's sites are numbered in the structure's order.", "The listed frequencies are harmonic, at Γ and transverse, with each degenerate set given once. Stability away from Γ wasn't calculated.", "The remaining notes are on the crystal's structure and ground state.", "The gap in r²SCAN is typically 20 to 30% too narrow, by our tests."], "caution": "Some of these results are doubtful; see the notes after them.", "values": {"static_permittivity": 6.48, "electronic_permittivity": 2.48, "ionic_permittivity": 4.0, "refractive_index": 1.57, "principal_refractive_indices": [1.563, 1.572, 1.587], "birefringence": 0.024, "reflectance_below_the_gap": 0.05, "electronic_polarisability_Å3_per_formula_unit": 17.9, "static_permittivity_tensor": [[6.45, 0, 0], [0, 6.73, 0], [0, 0, 6.25]], "electronic_permittivity_tensor": [[2.44, 0, 0], [0, 2.52, 0], [0, 0, 2.47]], "born_charges_e": [{"site": "Cs1", "mean": 1.33, "tensor": [[1.48, 0, 0.02], [0, 1.33, 0], [-0.02, 0, 1.19]]}, {"site": "Cs2", "mean": 1.34, "tensor": [[1.29, 0, -0.02], [0, 1.25, 0], [0.03, 0, 1.48]]}, {"site": "Cd", "mean": 2.32, "tensor": [[2.03, 0, -0.07], [0, 2.68, 0], [0.1, 0, 2.23]]}, {"site": "P1", "mean": 3.19, "tensor": [[3.12, 0, 0.14], [0, 3.55, 0], [0.13, 0, 2.89]]}, {"site": "P2", "mean": 3.3, "tensor": [[3.2, 0, -0.15], [0, 3.38, 0], [-0.58, 0, 3.31]]}, {"site": "O1", "mean": -1.57, "tensor": [[-1.8, 0, -0.76], [0, -1.3, 0], [-0.56, 0, -1.62]]}, {"site": "O2", "mean": -1.7, "tensor": [[-2.81, 0, 0.15], [0, -1.08, 0], [0.26, 0, -1.2]]}, {"site": "O3", "mean": -1.69, "tensor": [[-1.36, 0, 0.68], [0, -1.2, 0], [0.62, 0, -2.52]]}, {"site": "O4", "mean": -1.63, "tensor": [[-1.3, 0.15, -0.06], [0.2, -2.17, 0.5], [-0.05, 0.46, -1.41]]}, {"site": "O5", "mean": -1.63, "tensor": [[-1.28, 0.06, 0], [0.1, -2.14, 0.55], [-0.06, 0.54, -1.47]]}], "infrared_active_frequencies_cm-1": [25, 38, 55, 56, 57, 59, 63, 65, 66, 70, 74, 80, 87, 95, 100, 130, 136, 144, 155, 165, 196, 211, 231, 260, 273, 317, 317, 322, 335, 338, 445, 465, 471, 490, 496, 501, 546, 550, 564, 598, 601, 719, 722, 874, 881, 987, 988, 1034, 1037, 1066, 1089, 1110, 1135, 1173, 1180], "permittivity_that_each_adds": [0.11, 0.15, 0.01, 0.1, 0.0, 0.03, 0.01, 0.04, 0.13, 0.34, 0.16, 0.62, 0.23, 0.01, 0.24, 0.03, 0.5, 0.01, 0.25, 0.04, 0.1, 0.0, 0.25, 0.1, 0.0, 0.0, 0.01, 0.0, 0.0, 0.01, 0.0, 0.01, 0.0, 0.0, 0.0, 0.0, 0.04, 0.14, 0.0, 0.0, 0.0, 0.02, 0.0, 0.08, 0.0, 0.0, 0.0, 0.0, 0.01, 0.0, 0.11, 0.05, 0.02, 0.03, 0.0], "other_optical_frequencies_cm-1": [7, 14, 31, 33, 36, 40, 46, 46, 49, 52, 54, 54, 56, 57, 60, 61, 62, 63, 67, 68, 69, 73, 76, 90, 90, 90, 94, 98, 134, 135, 136, 139, 143, 144, 145, 152, 167, 203, 209, 233, 237, 237, 262, 271, 314, 316, 317, 317, 317, 333, 338, 444, 444, 445, 463, 469, 492, 492, 501, 501, 502, 546, 546, 546, 550, 585, 599, 603, 720, 721, 872, 914, 987, 988, 1036, 1036, 1066, 1067, 1068, 1089, 1090, 1090, 1110, 1142, 1174, 1196], "highest_polar_longitudinal_frequency_cm-1": 1204}, "structure": {"cell": {"a": 16.369, "b": 5.532, "c": 10.029}, "sites": [["Cs", "4c", 0.0777, 0.25, 0.1468], ["Cs", "4c", 0.3926, 0.25, 0.0331], ["Cd", "4c", 0.3094, 0.25, 0.3911], ["P", "4c", 0.0893, 0.25, 0.7659], ["P", "4c", 0.2679, 0.25, 0.7331], ["O", "4c", 0.024, 0.25, 0.6604], ["O", "4c", 0.1748, 0.25, 0.6775], ["O", "4c", 0.3204, 0.25, 0.6082], ["O", "8d", 0.0916, 0.021, 0.8502], ["O", "8d", 0.2196, 0.5219, 0.3157]], "relaxed_in": "r²SCAN", "starting_structure": "a calculated one from the Materials Project"}, "ground_state": {"method": "r²SCAN", "program": "dft", "energy_above_hull_meV_per_atom": 0, "magnetic_order": "none"}, "notes_on_the_results": {"notes": ["Of the 4.00 that the ions add to the mean permittivity, 0.62 comes from the vibration at 80 cm⁻¹ (kinetic energy 57% Cs, 21% O and 12% Cd), 0.50 from that at 136 cm⁻¹ (62% O, 26% Cd and 11% P) and 0.34 from that at 70 cm⁻¹ (49% Cs, 29% Cd and 17% O). The lowest vibration that adds 0.1 or more is at 25 cm⁻¹ (65% O and 35% Cs), and adds 0.11. The polar vibrations' mean frequency, weighted by what each adds and taken over inverse squares, is 77 cm⁻¹.", "The lowest optical vibration's kinetic energy is 69% O and 30% Cs, and the highest one's 56% O and 44% P.", "The lowest frequency is too near zero to tell whether the crystal would distort, since for such a vibration a real one under 20 cm⁻¹ can't be told from an imaginary one.", "The structure's symmetry forbids piezoelectricity."]}, "run_times": {"this_property": ["r²SCAN DFPT Γ-point phonons, permittivity and Born charges with their ground state (48 atoms, 12 k-points, further k-points of its own for the field's response): 4.3 min on 16 vCPUs (Intel Xeon)."]}}